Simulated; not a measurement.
{"material": "amorphous Hf₆₀Sr₃₅Sc₅ oxide", "nominal_atomic_percent": {"Hf": 22.86, "O": 61.9, "Sc": 1.9, "Sr": 13.33}, "how_its_cells_were_made": "The learned potential PET-MAD-S 1.6 cooled 6 melts of about 101 atoms (starting temperature 4300 to 4500 K) at 94 to 99 K/ps, with its pressure corrected to DFT's, to 45% of their starting temperature, and then to 300 K in a few ps. VASP, in r²SCAN+rVV10 without spin, then relaxed each glass's atoms and volume at 0 K. Springs kept the hot anions from pairing. So fast a quench leaves more disorder than a real glass has, and the composition may really crystallise or unmix.", "cell": "Number 1 of 6. One cell's values scatter about the glass's.", "atoms_in_the_cell": {"Hf": 23, "O": 62, "Sc": 2, "Sr": 13}, "structure": {"method": "A learned potential's quench, last relaxed in r²SCAN+rVV10 by our DFT code.", "cubic_cell_side_angstrom": 11.257, "positions_angstrom": {"Hf": [[11.08, 0.9, 0.9], [10.48, 5.9, 2.1], [5.91, 10.38, 8.71], [8.76, 8.8, 6.72], [4.82, 4.68, 11.06], [4.59, 9.09, 3.32], [7.25, 10.85, 1.24], [1.88, 3.47, 1.01], [9.43, 3.85, 7.62], [8.67, 5.49, 4.94], [0.26, 1.38, 8.78], [5.71, 3.28, 7.77], [10.64, 4.22, 10.49], [1.77, 6.63, 10.57], [1.98, 4.1, 8.17], [3.77, 8.58, 6.26], [0.33, 10.16, 6.28], [8.3, 8.28, 2.89], [0.91, 8.68, 2.65], [9.93, 0.07, 3.84], [2.84, 6.14, 2.55], [1.8, 0.51, 3.19], [6.09, 6.05, 2.86]], "O": [[7.66, 8.6, 0.99], [7.46, 10.17, 7.33], [3.39, 7.61, 4.39], [3.21, 6.81, 6.96], [4.4, 5.0, 3.25], [0.6, 5.45, 9.12], [8.66, 1.44, 4.08], [8.69, 7.98, 8.64], [5.08, 8.64, 7.8], [4.24, 10.46, 9.84], [1.34, 3.03, 9.98], [5.52, 6.47, 10.33], [3.04, 5.4, 0.67], [8.41, 10.29, 2.92], [2.24, 9.66, 6.81], [0.18, 7.89, 10.01], [0.59, 5.31, 0.6], [5.52, 2.64, 5.86], [4.71, 9.99, 5.1], [8.31, 6.21, 2.75], [0.37, 0.11, 10.43], [5.62, 3.29, 9.88], [10.16, 4.77, 3.7], [3.63, 3.03, 7.84], [8.62, 7.63, 5.09], [10.8, 8.38, 7.09], [5.59, 5.23, 7.59], [6.28, 4.85, 1.22], [1.98, 7.75, 1.16], [0.65, 0.43, 5.0], [3.84, 3.03, 0.69], [10.25, 7.91, 2.1], [0.03, 2.97, 7.41], [9.28, 5.19, 9.24], [9.35, 4.93, 0.66], [9.16, 0.43, 0.61], [9.56, 10.34, 5.59], [0.05, 10.5, 2.2], [4.55, 7.3, 2.07], [3.1, 1.61, 4.06], [7.71, 2.84, 7.97], [1.89, 4.19, 2.81], [0.5, 8.99, 4.58], [6.73, 5.23, 4.58], [10.99, 2.89, 0.81], [7.06, 10.64, 10.39], [2.02, 0.84, 8.2], [5.61, 0.95, 8.14], [2.65, 9.94, 2.88], [8.86, 3.63, 5.73], [3.11, 7.79, 9.77], [1.83, 4.57, 6.24], [6.4, 8.03, 3.56], [10.67, 11.02, 7.94], [1.9, 1.36, 1.34], [3.21, 5.19, 9.44], [9.88, 5.75, 6.72], [5.43, 10.25, 1.91], [11.08, 1.57, 2.96], [0.94, 6.63, 3.23], [9.87, 2.58, 9.54], [6.82, 1.52, 1.43]], "Sc": [[4.47, 6.66, 8.56], [10.38, 6.88, 8.51]], "Sr": [[8.72, 2.98, 2.28], [3.69, 1.53, 9.98], [4.75, 8.61, 0.08], [4.21, 4.9, 5.6], [0.92, 6.77, 5.68], [3.65, 0.98, 6.33], [7.6, 1.91, 10.23], [7.82, 6.5, 10.78], [1.95, 9.79, 9.29], [0.43, 3.17, 4.84], [7.53, 1.14, 6.12], [9.61, 9.78, 10.11], [4.97, 2.52, 2.81]]}}, "density": {"method": "The volume that VASP's r²SCAN+rVV10 gave after the learned potential's quench.", "known_error": "It was 4% from the measured density (root mean square) in 45 oxide glasses and dense films.", "g_per_cm3": 7.36}, "thermal_conductivity": {"method": "Calculated by the harmonic theory of Allen and Feldman, in r²SCAN+rVV10 without spin, by our plane-wave PAW DFT code. That relaxed the cell's atoms again at its volume, to 0.003 eV/Å, and found its force constants by perturbation theory, at 500 eV and Γ. They were interpolated to 4×4×4 wavevectors, with the long-ranged forces of the Born charges. A mode's diffusivity sums its couplings to the others by the heat flux, and we gave that sum's delta function a Gaussian's standard deviation of 1 meV, which is four spacings of the lower half of the modes. The modes have Bose–Einstein statistics, and the structure is frozen at every temperature. Anharmonicity, the long free paths of sound waves, any electrons' heat and a film's interfaces are left out.", "known_error": "It usually reads low, and it failed its check on films. For about 55 bulk oxide glasses at room temperature, it gave a median 0.8 of the measured value, and 0.65 to 1.1 for eight in ten. About a quarter of those were measured as diffusivities, which we multiplied by our own heat capacities. For 19 oxide and nitride films the median was 0.8 too, but that range was 0.5 to 1.6, and it predicted the changes between one laboratory's films no better than assuming none. In–Zn and In–Ga–Zn oxides read 0.45 to 0.75, and no oxide of Hf or Zr could be checked. Other temperatures are nearly unchecked, and the cold values can be much lower still, as Si₃N₄'s was at 100 K.", "at_300_k_w_per_m_k": 0.697, "along_x_y_and_z_at_300_k_w_per_m_k": [0.677, 0.705, 0.709], "by_temperature_w_per_m_k": {"100 K": 0.379, "150 K": 0.503, "200 K": 0.592, "250 K": 0.654, "300 K": 0.697, "400 K": 0.75, "500 K": 0.779, "600 K": 0.796}}, "dielectric_response": {"method": "Perturbation theory in r²SCAN+rVV10 by our DFT code, on a shifted 2×2×2 mesh, with the ions' part from the harmonic modes at Γ. One soft mode can dominate that part in a cell.", "known_error": "These weren't themselves checked against measurements. In 356 oxide cells both constants were a median 2% above those of a method in VASP, whose static constant erred by about 25% against measured oxides. That one was 1.6 to 1.8 times too high for five of nine films with much La or Zr, and only 0.4 to 0.6 of the four highest measured constants, those of Nb₂O₅, SrTa₂O₆, LaLuO₃ and a bismuth borate.", "electronic_dielectric_constant": 3.82, "static_dielectric_constant": 17.4, "mean_born_charges_e": {"Hf": 4.66, "O": -2.38, "Sc": 3.62, "Sr": 2.57}}, "run_times": ["r²SCAN+rVV10 relaxation, perturbation theory with a field and Allen–Feldman sums in our DFT code (100 atoms): 815 s on 16 vCPUs (AMD EPYC)."]}